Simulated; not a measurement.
{"property": "capture of carriers at a defect's level", "host": "wurtzite GaN", "formula": "GaN", "space_group": "P6_3mc", "defect": "an interstitial Ru", "symbol": "Ru_i", "level": "(+1/0)", "method": "Every value is calculated by DFT, and not measured, in our plane-wave PAW DFT code. Each is under its method's name: the screened hybrid HSE06; DD-r²SCAN, which is r²SCAN with a share of 1/ε∞ = 0.184 of unscreened exact exchange; the middle-range hybrid HISS; or plain r²SCAN, whose gap is too narrow. The cell has 156 sites, on r²SCAN's lattice, with one mean-value k-point and smooth cutoffs centred on 480 eV (HSE06 and HISS) and 510 eV (DD-r²SCAN and r²SCAN). Each charge's start came from a search of many sites, shapes and spins in r²SCAN and HSE06. HSE06 relaxed those starts. To find two states that a downhill path joins, one charge's structure is then given the other charge and relaxed. Each method relaxed both states at those spins, and followed each along the line through the minima, with closed shells kept unpolarised. Lower electronic states were searched for at both minima's structures, and not at the other points. The points take a looser SCF tolerance than the default, which moved a test's energy by under 0.2 meV. Where the carrier leaves its orbital on the defect, the difference of the two curves is extended as a straight line. Levels have Kumagai and Oba's correction (Phys. Rev. B 89, 195205), and count from that method's own band edges. The ions beyond the cell are added, as a second vibration that a point charge displaces, to the relaxation energies, Huang–Rhys factors, light, barriers and cross-sections. Cross-sections follow Alkauskas, Yan and Van de Walle (Phys. Rev. B 90, 075202), on each method's anharmonic curves. All take HSE06's electron–phonon coupling with the bands within 26 meV of the edge, uncorrected for the cell's charge, and a point charge's Sommerfeld factor at HSE06's harmonic mean mass. That analysis is by our own code. There is no spin–orbit coupling, dispersion term, vibrational entropy or narrowing of the gap by vibrations.", "lab_check": {"result": "This kind missed most of the marks that were set before it was compared with measurements. Only its levels passed. The figures are HSE06's, mostly for Si, Ge and GaN, and no gate oxide or silicon nitride was checked.", "levels": "Passed in HSE06 and DD-r²SCAN, and missed in the other two. 55 of 57 were found, and missed by 0.13 eV on average (10% of the gap), and by up to 0.67. DD-r²SCAN's missed by 0.13, HISS's by 0.18 and r²SCAN's by 0.28. Differences within a host missed by 0.14 eV, which is 90% of their mean size, though those over 0.2 eV had the right sign in 93% of pairs. The only three in oxides (Ga₂O₃ and ZnO) were all about 0.4 eV too shallow (34 to 71% of their depth). HSE06's gaps of GaN and AlN are 8% too narrow, and the other hybrids' 5 to 16% too wide. Oxides' gaps may be further off.", "relaxation_energies": "Missed. 20 were too large by 0.17 eV on average (53% of the measured mean), as an offset and not a factor, and the other hybrids' were larger still. In GaN about 0.07 eV of that comes from how the measured ones are defined. Changes within a host were good to 28%, and those over 0.1 eV had the right sign in 96% of pairs. Ten phonon energies were 37% too low, largely as they leave out the ions beyond the cell.", "light": "Missed. All 16 energies were too low, by 0.45 eV on average (17%; DD-r²SCAN's missed by 12% and HISS's by 11%) and by up to 1.3 in ZnO, though changes over 0.2 eV within a host all had the right sign. Ten widths in GaN were within 11% on average, but their order was unreliable.", "cross_sections": "Missed badly. 30 of 44 got a value. The 16 that release under three times their relaxation energy were off by a median factor of 10, and by up to 10⁵. The other 14 were off by a median factor of about 6,000, and by up to 10¹⁰ or more, nearly all too low, as were all 7 at attractive centres.", "barriers": "Missed. The cross-sections' own had a value for only 11, which missed by 0.02 eV on average, or as much as their size. Of the 16 classical barriers on the curves, 8 were under 0.1 eV, and the rest were 0.12 to 2.3 eV. So a high barrier or a small cross-section here doesn't show that the real capture is slow."}, "known_error": "A random sample, of 69 levels of 25 defects, was repeated in HSE06 in a cell about twice as large, at one k-point. In gaps over 2 eV the levels moved by 0.3% of the gap on average, the relaxation energies by 1.5% of their mean and the barriers by 5% of theirs. In narrower gaps those were 1.3%, 7% and 27%, the last mostly in a few cases. Cross-sections typically moved under twofold, but at worst by over 10⁵ (in Ge). By the later, fuller set of those repeats, about one in nine distances between the minima, and one in seven Huang–Rhys factors, moved by 10% or more. Searching 26 crossings in all coordinates changed their barriers by about 20% of their mean, and lowered 5 by over 0.1 eV. In a small cell, VASP's HSE06 repeated 172 sums of the two relaxation energies to 0.3% of their mean in the wider gaps, and to 0.5% in the narrower. In one more it ended in another electronic state, and was 55% higher. A barrier that rests on an extended curve is rough. Searching 47 defects again, with three times the random moves, found a state that was over 0.1 eV lower at 5 of their 154 stable charges (3%), all in oxides.", "definitions": "Q is the mass-weighted distance along the straight line from the higher charge's minimum (x = 0) to the lower's (x = 1). A charge's relaxation energy is its energy at the other's structure above its own minimum. Its phonon energy is from the cell's curvature along Q about that minimum, and its Huang–Rhys factor counts the phonons in its relaxation. A barrier on the curves is the least classical energy at which the two states meet, with the carrier at its band's edge. Tunnelling or a crossing off the line can make a real activation energy far lower, and a repulsive centre's field adds to it. Marcus's is (released − λ)²/4λ, for the mean relaxation energy λ, where the two are within twofold. A capture is inverted if it releases more than the final charge's relaxation energy. Light's energies are vertical ones, between the level and that band's edge. They're given where they lie in the gap and both charges keep the carrier on the defect, and don't show that it glows. A width is at half height, for a Gaussian. It takes one vibration along the line for all those in the cell, and so is narrower than they would give wherever soft and stiff ones both take part. A cross-section is for direct capture by many phonons alone, into one final structure, and is the coefficient over √(3kT/m), with the density-of-states mass. It leaves out capture through excited or hydrogen-like states, other vibrations, Auger capture and light, so a real one can be far larger. The carrier is taken to be in its band, though many oxides trap holes by themselves. A host's atom between the sites, with an empty site beside it, has sometimes just swung aside by about 1 Å, with its bonds whole. A small v is a vacancy.", "notes_with_values_in_HSE06_unless_they_name_another_method": ["Some of these results are doubtful; see the notes after them."], "band_gap_eV": {"HSE06": 3.21, "DD-r²SCAN": 3.69, "HISS": 4.06, "r²SCAN": 2.36}, "level_above_valence_band_eV": {"HSE06": 2.34, "DD-r²SCAN": 2.61, "HISS": 2.8, "r²SCAN": 1.81}, "distance_between_the_minima_u½Å": {"HSE06": 1.27, "DD-r²SCAN": 1.29, "HISS": 1.29, "r²SCAN": 1.24}, "longest_move_of_an_atom_Å": {"HSE06": 0.1, "DD-r²SCAN": 0.1, "HISS": 0.1, "r²SCAN": 0.09}, "part_of_each_relaxation_energy_from_ions_beyond_the_cell_eV": 0.14, "states": [{"charge": 1, "net_spin_μB": 1, "structure_in_HSE06": "One Ru lies between the sites, with 3 N at 1.76 to 2.19 Å and 4 Ga at 2.27 to 2.67 Å. Of the host's other atoms, these have drawn apart: Ga–N from 1.95 to 2.67 Å and N–Ga from 1.95 to 2.65 Å.", "relaxation_energy_eV": {"HSE06": 0.51, "DD-r²SCAN": 0.52, "HISS": 0.55, "r²SCAN": 0.47}, "phonon_energy_meV": {"HSE06": 43, "DD-r²SCAN": 43, "HISS": 45, "r²SCAN": 41}, "Huang_Rhys_factor": {"HSE06": 10.0, "DD-r²SCAN": 10.0, "HISS": 11.0, "r²SCAN": 9.4}}, {"charge": 0, "net_spin_μB": 0, "structure_in_HSE06": "One Ru lies between the sites, with 3 N at 1.81 to 2.24 Å and 6 Ga at 2.24 to 2.73 Å. Of the host's other atoms, these have drawn apart: Ga–N from 1.95 to 2.69 Å and N–Ga from 1.95 to 2.67 Å.", "relaxation_energy_eV": {"HSE06": 0.52, "DD-r²SCAN": 0.53, "HISS": 0.57, "r²SCAN": 0.48}, "phonon_energy_meV": {"HSE06": 45, "DD-r²SCAN": 45, "HISS": 47, "r²SCAN": 44}, "Huang_Rhys_factor": {"HSE06": 10.0, "DD-r²SCAN": 10.0, "HISS": 11.0, "r²SCAN": 9.4}}], "electron_capture": {"reaction": "Ru_i(+1) + e⁻ → Ru_i(0)", "centre": "attractive", "energy_released_eV": {"HSE06": 0.87, "DD-r²SCAN": 1.08, "HISS": 1.26, "r²SCAN": 0.56}, "barrier_on_the_curves_eV": {"HSE06": 0.06, "r²SCAN": 0.0}, "Marcus's_barrier_eV": {"HSE06": 0.06, "DD-r²SCAN": 0.15, "HISS": 0.22, "r²SCAN": 0.0}, "emitted_light_eV": {"HSE06": 0.35, "DD-r²SCAN": 0.54, "HISS": 0.69, "r²SCAN": 0.07}, "its_width_at_0_K_eV": {"DD-r²SCAN": 0.41, "HISS": 0.42}, "absorbed_light_that_frees_the_carrier_eV": {"HSE06": 1.38, "DD-r²SCAN": 1.59, "HISS": 1.81, "r²SCAN": 1.02}, "doubts_on_the_cross_section": "An attractive centre often captures much faster through its hydrogen-like states.", "direct_multiphonon_cross_section_at_300_K_cm²": {"HSE06": 2.8e-15, "DD-r²SCAN": 5.5e-16, "HISS": 1.4e-16, "r²SCAN": 7.9e-15}, "its_range_among_the_hybrids_in_decades": 1.3, "in_HSE06": {"coupling_eV_per_u½Å": 0.022, "coupling_taken_at": "Ru_i(0)", "Sommerfeld_factor_at_300_K": 7.4, "coefficient_at_300_K_cm³_per_s": 7.3e-08, "cross_section_cm²": {"150 K": 4.4e-15, "450 K": 2.3e-15}, "its_activation_energy_near_300_K_eV": -0.01}}, "hole_capture": {"reaction": "Ru_i(0) + h⁺ → Ru_i(+1)", "centre": "neutral", "energy_released_eV": {"HSE06": 2.34, "DD-r²SCAN": 2.61, "HISS": 2.8, "r²SCAN": 1.81}, "barrier_on_the_curves_eV": {"DD-r²SCAN": "over 2.5", "HISS": "over 2.5"}, "Marcus's_barrier_eV": {"HSE06": 1.62, "DD-r²SCAN": 2.08, "HISS": 2.26, "r²SCAN": 0.94}, "emitted_light_eV": {"HSE06": 1.84, "DD-r²SCAN": 2.1, "HISS": 2.25, "r²SCAN": 1.34}, "its_width_at_0_K_eV": {"HSE06": 0.4, "DD-r²SCAN": 0.4, "HISS": 0.42, "r²SCAN": 0.38}, "absorbed_light_that_frees_the_carrier_eV": {"HSE06": 2.87, "DD-r²SCAN": 3.15, "HISS": 3.37, "r²SCAN": 2.29}, "doubts_on_the_cross_section": "In HSE06 the capture releases over three times its relaxation energy, where one vibration gives far too little, and other routes usually take over.", "direct_multiphonon_cross_section_at_300_K_cm²": {"HSE06": "under 1e-24", "DD-r²SCAN": "under 1e-24", "HISS": "under 1e-24", "r²SCAN": 6.1e-23}, "in_HSE06": {"coupling_eV_per_u½Å": 0.011, "coupling_taken_at": "Ru_i(+1)", "Sommerfeld_factor_at_300_K": 1.0}}, "agreement_between_methods": {"the_level_lies": {"in the gap's upper half": "HSE06, DD-r²SCAN, HISS and r²SCAN"}, "the_lower_barrier_on_the_curves_is": {"the electron's": "HSE06, DD-r²SCAN, HISS and r²SCAN"}, "the_electron's_capture_is": {"inverted": "HSE06, DD-r²SCAN, HISS and r²SCAN"}, "the_hole's_capture_is": {"inverted": "HSE06, DD-r²SCAN, HISS and r²SCAN"}, "range_of_λ_among_the_hybrids_as_percent_of_its_mean": 8}, "atoms_in_HSE06": {"orbital_that_takes_the_carrier": "By Löwdin's projections at x = 0.5 and one k-point, which can make like atoms differ, it has 62% on Ru1 (mostly d) and 14% on N1 (mostly p), and 1% on the half of the atoms that is furthest from the defect.", "bonds_and_near_distances_that_change_most_Å_from_+1_to_0": ["Ga3–N1 2.021 → 1.916", "Ga4–Ru1 2.670 → 2.614", "Ga5–Ru1 2.781 → 2.730", "Ga6–Ru1 2.782 → 2.731", "N1–Ru1 1.762 → 1.809", "N3–Ru1 2.194 → 2.237"], "columns": "atom | place at x = 0, in Å from the defect's middle | move to x = 1, in Å | moments at x = 0 and 1, in μB | Bader charges likewise", "nearest_atoms": ["Ru1 | 0.00 0.00 0.00 | -0.01 -0.01 -0.01 | 0.66 0.00 | 0.25 -0.02", "N1 | 1.53 0.87 -0.04 | 0.04 0.01 -0.09 | 0.14 0.00 | -1.28 -1.37", "N2 | -0.54 -2.11 0.22 | -0.01 -0.05 -0.01 | 0.03 0.00 | -1.65 -1.66", "N3 | -2.10 0.60 0.22 | -0.04 0.02 -0.01 | 0.03 0.00 | -1.65 -1.66", "Ga1 | 1.29 -1.50 1.12 | -0.01 0.05 0.00 | 0.00 0.00 | 1.49 1.43", "Ga2 | -0.66 1.87 1.12 | 0.04 -0.03 0.00 | 0.00 0.00 | 1.49 1.43", "Ga3 | 1.24 0.71 -2.03 | 0.02 0.01 0.02 | 0.02 0.00 | 1.66 1.67", "Ga4 | -2.15 -1.24 0.97 | 0.04 0.03 -0.01 | 0.01 0.00 | 1.68 1.67", "Ga5 | -2.03 0.67 -1.78 | 0.03 -0.03 0.03 | 0.01 0.00 | 1.68 1.68", "Ga6 | -0.43 -2.09 -1.78 | -0.01 0.04 0.03 | 0.01 0.00 | 1.68 1.68", "N4 | 2.84 1.64 -2.45 | 0.03 0.01 -0.04 | 0.02 0.00 | -1.67 -1.68"]}, "curves_in_HSE06": {"columns": "x | Q in u½Å | the cell's energy in eV above its own minimum, of Ru_i(+1) | of Ru_i(0). Brackets mark a point that the curve leaves out, as one charge's electrons are changing their state there or before it, and a dash one that wasn't obtained.", "points": ["-2.80 | -3.57 | 2.588 | (4.389)", "-2.03 | -2.59 | 1.391 | (3.118)", "-1.32 | -1.67 | 0.593 | 1.925", "-0.63 | -0.80 | 0.137 | 0.980", "0.00 | 0.00 | 0.000 | 0.380", "0.25 | 0.32 | 0.022 | 0.216", "0.50 | 0.64 | 0.090 | 0.097", "0.75 | 0.96 | 0.203 | 0.024", "1.00 | 1.27 | 0.362 | 0.000", "1.60 | 2.04 | 0.939 | 0.145", "2.21 | 2.82 | 1.823 | 0.609", "2.82 | 3.59 | 3.010 | 1.411", "3.44 | 4.38 | 4.567 | 2.614"]}, "host_crystal": {"primitive_cell_Å": ["3.1839 0.0000 0.0000", "-1.5920 2.7574 0.0000", "0.0000 0.0000 5.1846"], "supercell_matrix": [[3, -1, 1], [-2, -3, 2], [1, -2, -2]], "nearest_image_Å": 12.6, "means_over_directions_in_r²SCAN": {"optical_permittivity": 5.43, "static_permittivity": 9.95, "mean_longitudinal_optical_phonon_meV": 91}, "masses_of_one_band_and_valley_in_HSE06": {"electron": {"density_of_states": 0.2, "harmonic_mean": 0.2}, "hole": {"density_of_states": 1.4, "harmonic_mean": 0.51}}}, "notes_on_the_results": {"notes_with_values_in_HSE06_unless_they_name_another_method": ["This Ru_i(+1) lies 0.15 eV above the lowest that was found at that charge, and so is metastable. The level between the two charges' lowest states is at 2.50 eV from the valence band's edge.", "Ru_i(+1) is never the lowest charge (a negative U), by at least 0.06 eV: +2 and 0 are equal at 2.56 eV from the valence band's edge.", "In the search for starts Ru_i(0) had another spin within 0.1 eV, so its spin is undecided."]}, "run_times": ["HSE06 relaxation and search for lower electronic states in our DFT code, 4 runs (157 atoms): 29 to 56 s each on one H100.", "HSE06 in our DFT code: both charges' relaxations, the points of both curves, and the searches for lower electronic states (157 atoms): 225 s on one H100.", "HSE06 relaxation of the perfect supercell, and band edges in the primitive cell, in our DFT code (156 atoms): 19 s on one H200.", "HSE06 electron–phonon couplings with the band edges in our DFT code (157 atoms): 131 s on one H100.", "DD-r²SCAN in our DFT code: both charges' relaxations, the points of both curves, and the searches for lower electronic states (157 atoms): 354 s on one H100.", "DD-r²SCAN relaxation of the perfect supercell, and band edges in the primitive cell, in our DFT code (156 atoms): 17 s on one H200.", "HISS in our DFT code: both charges' relaxations, the points of both curves, and the searches for lower electronic states (157 atoms): 419 s on one H100.", "HISS relaxation of the perfect supercell, and band edges in the primitive cell, in our DFT code (156 atoms): 28 s on one H200.", "r²SCAN in our DFT code: both charges' relaxations, the points of both curves, and the searches for lower electronic states (157 atoms): 1,606 s on 32 vCPUs (AMD EPYC 9755).", "r²SCAN relaxation of the perfect supercell, and band edges in the primitive cell, in our DFT code (156 atoms): 12 s on one H200."]}